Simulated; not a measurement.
{"formula": "Li2CeBr6", "space_group": "P-31m", "property": "refractive index and optical absorption", "method": {"name": "r²SCAN+rVV10 by independent particles, moved to HSE06's gap, without excitons, local fields, phonons or spin–orbit coupling", "program": "dft", "known_error": "In our tests on 54 crystals with direct gaps over 1.2 eV, it missed the refractive index measured below the gap by 3% on average, while Abbe numbers were about a quarter too high, and absorption near the edge was often only half the measured."}, "notes": ["Local fields would lower the index and the absorption most for light polarised perpendicular to its layers. In our tests on four layered semiconductors, that index less the one within the layers was 0.2 to 0.6 too high, so a large birefringence may be half the real one, and a small one many times too small or of the wrong sign. r²SCAN+rVV10 misplaces the f levels of Ce, so the transitions from or to them are unreliable.", "The onsets share the error of HSE06's gap. In our three tests on gaps that end in an empty f level, HSE06 without spin–orbit coupling lay 0 to 1.1 eV above the measured optical gap.", "The remaining notes are on the crystal's structure and ground state.", "r²SCAN leaves the 4f electron of trivalent Ce at the Fermi level, which can make an insulator a metal. A partly filled 4f shell has several states in r²SCAN, and a calculation can end in one that is up to 0.1 eV per atom above the lowest.", "The gap of a halide in r²SCAN+rVV10 is typically 25 to 35% too narrow, by our tests."], "caution": "Some of these results are doubtful; see the notes after them.", "values": {"refractive_index_at_long_wavelengths": 1.99, "electronic_permittivity": 3.96, "refractive_index_at_589_nm": 2.13, "refractive_index_at_589_nm_by_polarisation": {"across c": 2.16, "along c": 2.06}, "birefringence_at_long_wavelengths": 0.063, "birefringence_at_589_nm": 0.092, "abbe_number": null, "onset_of_direct_absorption_at_1_per_μm_eV": 2.82, "onset_above_band_gap_eV": 0.24, "onset_of_direct_absorption_at_10_per_μm_eV": 2.89, "direct_absorption_at_589_nm_per_μm": 0, "efficiency_of_an_ideal_solar_cell_0.5_μm_thick_by_direct_absorption_percent": 6.7}, "structure": {"cell": {"a": 6.838, "c": 6.28}, "sites": [["Li", "2c", "1/3", "2/3", 0], ["Ce", "1a", 0, 0, 0], ["Br", "6k", 0.3385, 0, 0.2464]], "relaxed_in": "r²SCAN+rVV10", "starting_structure": "a calculated one, made by putting other elements into a structure from the Materials Project or the Crystallography Open Database and relaxing it with the learned potential PET-OMat"}, "ground_state": {"method": "r²SCAN+rVV10", "program": "dft", "energy_above_hull_meV_per_atom": 0, "magnetic_order": "none"}, "notes_on_the_results": {"notes": ["Every transition is moved up by 1.19 eV, which makes the least direct gap 2.64 eV, as in HSE06. The band gap in HSE06 is 2.58 eV, and without phonons nothing is absorbed between the two.", "The transition across r²SCAN+rVV10's least direct gap, at K, is forbidden or nearly so: its Kane energy 2|p|²/m is under 0.01 eV. No transition at that point up to 3.0 eV higher has a mean Kane energy of 1 eV.", "The polarisations' onsets lie close together: their spread, from where one reaches 1 per μm to where all do, is 0.02 eV.", "Up to 10 eV, the mean ε₂, smoothed by 0.1 eV, has peaks of 3.3 at 3.2 eV, 3.8 at 6.8 eV and 6.2 at 8.9 eV.", "The mean index rises by 0.1767 from 656 to 486 nm, for an Abbe number of 6.4, which doesn't count, since the crystal absorbs at or near those wavelengths.", "Sunlight (AM1.5G) offers 5.3 mA/cm² above the band gap of 2.58 eV, of which a film 500 nm thick on a mirror, with no reflection at its front, absorbs 3.2 by direct transitions. With only the radiative loss of a perfect absorber with that gap, a film's efficiency would be 6.7%.", "Spin–orbit coupling, which is left out, narrows the least direct gap by 0.22 eV, and may move the onsets by as much.", "The remaining notes are on the crystal's structure and ground state.", "Its Ce comes out tetravalent, with no moment, which is doubtful in a compound without N, O, F or Cl: in our tests Ce was trivalent in all 30 such compounds that had a gap and a measured structure, though most of their formulas ask for that. So the real crystal, if it exists, may have moments on Ce, and then a narrower gap or none, whatever the method's usual error."]}, "run_times": {"this_property": ["HSE06 single point with band energies (9 atoms, 80 k-points, bands at 5 k-points): 77 s on 16 vCPUs (AMD EPYC).", "r²SCAN+rVV10 single point with independent-particle optics (9 atoms, 80 k-points, 88 bands, k·p interpolation between the k-points): 33 s on 4 vCPUs (AMD EPYC).", "r²SCAN+rVV10 single point with independent-particle optics (9 atoms, 80 k-points, 1 k-point for the optics, 27 empty bands): 25 s on 4 vCPUs (AMD EPYC).", "Together these used 24 vCPU-minutes."]}}